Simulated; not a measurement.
{"formula": "Sr2MgIn7", "space_group": "P-4m2", "property": "relaxed structure and formation energy", "method": {"name": "r²SCAN", "program": "dft", "known_error": "On alloys and other crystals with few anions or none in our tests, it missed measured formation enthalpies by 0.05 eV per atom and volumes by 1.5% on average. Its competing phases and elements may have used one too. Put on one zero, their energies agreed within 0.13 meV per atom in nine of ten, but about one magnetic run in fifty ended in another state."}, "notes": ["A learned potential took the relaxation's first steps, and DFT finished it. No distortion of lower symmetry was looked for, except any that an order of spins or orbitals brings, so the crystal may be unstable against one.", "The hull is built from a list of measured and predicted phases of these elements, in the same method. Most of those were relaxed by a learned potential and then loosely by DFT, which in a few left the potential's cell as it was.", "The states at the Fermi level are averaged over about 0.1 eV.", "A label such as In1 counts that element's sites, in the structure's order.", "Our list of phases has no other structure of this formula, so none was compared."], "structure": {"cell": {"a": 4.797, "c": 12.38}, "sites": [["Sr", "2g", 0, 0.5, 0.2523], ["Mg", "1a", 0, 0, 0], ["In", "1b", 0.5, 0.5, 0], ["In", "1c", 0.5, 0.5, 0.5], ["In", "1d", 0, 0, 0.5], ["In", "2g", 0, 0.5, 0.6385], ["In", "2g", 0, 0.5, 0.8635]], "relaxed_in": "r²SCAN", "before_relaxation": {"source": "a calculated one from the Alexandria database", "space_group": "P-4m2", "cell": {"a": 4.806, "c": 12.713}, "sites": [["Sr", "2g", 0, 0.5, 0.2488], ["Mg", "1a", 0, 0, 0], ["In", "1b", 0.5, 0.5, 0], ["In", "1c", 0.5, 0.5, 0.5], ["In", "1d", 0, 0, 0.5], ["In", "2g", 0, 0.5, 0.6405], ["In", "2g", 0, 0.5, 0.8633]]}}, "values": {"formation_energy_eV_per_atom": -0.421, "energy_above_hull_meV_per_atom": 4, "cohesive_energy_eV_per_atom": 2.63, "band_gap_eV": 0.0, "states_at_fermi_level_per_eV_per_atom": 0.25, "unenhanced_sommerfeld_coefficient_mJ_per_K2_per_mol_of_atoms": 0.6, "density_g_per_cm3": 5.85, "volume_Å3_per_atom": 28.49, "magnetic_order": "none", "dimensions_of_bonding": 3, "is_polar": false, "nearest_neighbours_Å": {"In–In": 2.79, "Mg–In": 2.93, "Sr–In": 3.65}, "neighbours": {"Sr": "14 In at 3.65 to 3.94 Å and 2 Mg at 3.94 Å", "Mg": "8 In (4 at 2.93 and 4 at 3.39 Å) and 4 Sr at 3.94 Å [distorted cuboctahedron]", "In1": "4 In at 2.93 Å, 4 Mg at 3.39 Å and 4 Sr at 3.94 Å [distorted cuboctahedron]", "In2 and In3": "8 In (4 at 2.95 and 4 at 3.39 Å) and 4 Sr at 3.89 Å [distorted cuboctahedron]", "In4": "5 In (1 at 2.79 and 4 at 2.95 Å) and 4 Sr at 3.65 Å", "In5": "3 In (1 at 2.79 and 2 at 2.93 Å), 2 Mg at 2.93 Å and 4 Sr at 3.68 Å"}, "lowest_mixture_of_other_formulas": [{"formula": "SrIn4", "space_group": "I4/mmm", "share_of_atoms": 0.5, "formation_energy_eV_per_atom": -0.407, "structure_is_from": "the Materials Project"}, {"formula": "SrMgIn3", "space_group": "I-4m2", "share_of_atoms": 0.5, "formation_energy_eV_per_atom": -0.444, "structure_is_from": "the Materials Project"}], "energy_above_that_mixture_meV_per_atom": 4}, "notes_on_the_results": {"notes": ["The formation energy is relative to fcc Sr (ferromagnetic in r²SCAN, unlike the real metal; the moments lower it by about 8 meV per atom), hcp Mg and tetragonal In.", "The relaxed crystal is itself among the listed phases, one from Alexandria.", "No moments survive from a start with parallel spins."]}, "run_times": {"relaxation_and_ground_state": ["The learned potential PET-MAD, first guess at the structure, which DFT may not use (10 atoms): 13 s on 4 vCPUs (AMD EPYC).", "r²SCAN single point, 4 runs (10 atoms): from 15 s (128 k-points, light settings) to 28 s (324 k-points) on 4 vCPUs (AMD EPYC), summing to 87 s.", "r²SCAN relaxation (10 atoms, 128 k-points, 5 steps): 11 s on 16 vCPUs (AMD EPYC).", "r²SCAN single point with band energies (10 atoms, 192 k-points, bands at 102 k-points): 25 s on 16 vCPUs (AMD EPYC).", "Together these used 16 vCPU-minutes."]}}